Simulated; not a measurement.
{"material": "amorphous Hf₈₈Al₁₂ oxide", "family": "amorphous high-κ oxides", "design": {"base": "Hf", "second": "Al", "second_percent": 12, "third": null, "third_percent": 0, "fourth": null, "fourth_percent": 0, "nitrogen": 0}, "nominal_atomic_percent": {"Al": 4.08, "Hf": 29.93, "O": 65.99}, "method": "One cell of this glass, which learned potentials quenched from the melt and DFT then relaxed. One cell's values scatter about the glass's. Springs kept the hot anions from pairing. So fast a quench leaves more disorder than a real glass has, and the composition may really crystallise or unmix. VASP then calculated the cells in r²SCAN+rVV10 at one k-point, without spin. A cell counts as relaxed if no force is over 0.15 eV/Å. A learned potential proposes how the ions follow a strain or a field, and directions in which it slides are pinned. That can leave one cell's modulus a fifth too high. The moduli are Voigt's averages, an upper bound. Neighbours are counted within 1.32 times the cation's usual distance to its three nearest anions, and their means are over the cations. The mean bond length averages each kind of bond's median. The formation energy is from the elements' crystals and molecules, whose runs had their own cutoff and k-meshes, with no correction. The electrons' responses are plain r²SCAN's. The spectrum is of independent electrons on a finer mesh, with the empty bands raised by HSE06's shift. Tauc's line is fitted where α is 30,000 to 200,000 per cm, and no gap is given where it ends well below the cells' lowest transitions. The index is at 633 nm, from ε∞ in a finite field, with that spectrum's dispersion.", "check_against_measurements": {"summary": "Against measurements on dense films and bulk glasses of oxides and oxynitrides, this method's mean error, and its root-mean-square error in a change, were: density 1% low and 5% (45 cases); Young's modulus 18% low and 21% (29 cases); index 1% high and 3% (34 cases); dielectric constant κ 3% low and 37% (76 cases); Tauc gap 13% low and 23% (31 cases, and 1 with no value). Over amorphous materials of all sorts, they were 1% high and 2% for 50 bond lengths, and 1% high and 13% for 53 coordination numbers. No formation energy or thermal conductivity was compared.", "properties": {"density": {"bar": "met", "least_change_taken_as_resolved": "12%"}, "Young's modulus": {"bar": "missed, with an error in a change of 21% (23% among films), against a bar of 11% and 64% for predicting no change", "least_change_taken_as_resolved": "26%"}, "refractive index": {"bar": "missed, with an error in a change of 4.1% among films, against a bar of 3.5% and 19% for predicting no change", "least_change_taken_as_resolved": "7%"}, "dielectric constant κ": {"bar": "missed, with an error in a change of 37% (45% among films), against a bar of 15% and 90% for predicting no change", "least_change_taken_as_resolved": "57%"}, "Tauc gap": {"bar": "missed, with an error in a change of 23%, against a bar of 9% and 39% for predicting no change", "least_change_taken_as_resolved": "26%"}, "mean bond length": {"bar": "missed, with an error in a change of 2.7% among films, against a bar of 2% and 22% for predicting no change", "least_change_taken_as_resolved": "4%"}, "mean coordination number": {"bar": "missed, with an error in a change of 13% (15% among films), against a bar of 10% and 69% for predicting no change", "least_change_taken_as_resolved": "17%"}}}, "atoms_in_the_cell": {"Al": 4, "Hf": 30, "O": 66}, "density_g_per_cm3": 9.368, "youngs_modulus_gpa": 168.586, "mean_coordination": 6.559, "mean_bond_length_angstrom": 2.098, "formation_energy_ev_per_atom": -3.693, "static_dielectric_constant": 19.634, "refractive_index": 2.097, "tauc_gap_ev": 5.333, "bulk_modulus_gpa": 155.338, "shear_modulus_gpa": 63.901, "electronic_dielectric_constant": 4.273, "hse06_gap_between_levels_at_gamma_ev": 5.28, "failures": [], "structure_from_the_learned_potential": {"cubic_cell_side_angstrom": 10.529, "positions_angstrom": {"Al": [[1.991, 9.29, 7.377], [3.137, 8.835, 3.674], [4.872, 7.659, 6.127], [8.332, 5.982, 8.147]], "Hf": [[8.719, 9.057, 0.62], [4.613, 0.479, 6.149], [6.209, 9.146, 3.91], [9.686, 0.349, 8.635], [10.425, 3.54, 9.801], [1.148, 0.533, 1.073], [2.459, 5.217, 0.995], [9.12, 8.791, 5.773], [7.528, 1.76, 0.612], [5.34, 4.671, 2.143], [6.475, 2.548, 4.15], [5.507, 4.078, 9.452], [2.108, 1.808, 7.997], [4.651, 0.692, 9.639], [9.945, 3.57, 2.992], [7.908, 5.784, 4.812], [2.506, 3.959, 4.4], [0.662, 7.526, 10.063], [8.106, 5.516, 0.646], [10.458, 7.035, 2.819], [7.222, 1.854, 7.718], [9.159, 0.214, 3.222], [5.559, 8.175, 0.911], [6.864, 8.965, 8.336], [10.041, 3.583, 6.261], [1.581, 0.902, 4.485], [1.523, 6.838, 5.686], [3.681, 7.218, 8.979], [4.886, 4.699, 6.417], [4.15, 0.932, 2.316]], "O": [[7.865, 10.191, 4.598], [9.139, 1.962, 7.062], [7.594, 7.754, 4.598], [2.945, 9.981, 5.222], [3.488, 5.003, 2.834], [0.838, 0.204, 7.492], [8.768, 2.262, 9.473], [9.283, 3.782, 1.034], [4.487, 9.238, 2.364], [6.405, 1.622, 5.924], [6.525, 4.587, 3.834], [8.915, 5.565, 2.874], [1.378, 3.646, 0.523], [0.95, 4.944, 5.773], [6.038, 6.167, 5.862], [3.271, 5.541, 5.539], [4.079, 6.877, 0.419], [8.358, 10.074, 7.244], [9.202, 0.477, 1.079], [5.252, 2.678, 2.569], [9.948, 6.947, 4.872], [9.758, 8.93, 9.299], [2.088, 8.535, 9.035], [9.596, 8.859, 2.692], [1.355, 6.872, 1.362], [0.973, 4.804, 3.021], [7.102, 9.149, 2.02], [2.626, 1.935, 6.063], [4.215, 4.268, 0.439], [8.173, 7.581, 7.396], [7.715, 10.491, 9.717], [4.284, 5.269, 8.296], [0.667, 9.264, 0.702], [0.554, 8.32, 6.686], [2.783, 2.183, 3.319], [5.676, 9.29, 6.02], [3.096, 7.79, 6.816], [4.558, 3.282, 5.07], [2.259, 10.292, 2.829], [7.881, 1.873, 2.753], [6.783, 3.844, 0.779], [0.604, 2.77, 4.724], [7.223, 7.99, 10.146], [0.694, 1.411, 9.761], [4.551, 7.88, 4.356], [5.814, 0.314, 7.931], [3.335, 0.029, 7.838], [1.989, 6.026, 9.577], [5.696, 0.757, 0.924], [4.863, 9.149, 9.809], [5.385, 7.63, 7.894], [6.291, 3.635, 7.503], [9.438, 7.108, 0.859], [6.452, 6.343, 1.602], [8.695, 3.593, 4.618], [1.77, 7.661, 3.875], [0.223, 1.528, 2.69], [8.664, 5.072, 6.669], [9.633, 5.493, 9.364], [10.409, 10.322, 4.804], [5.254, 0.542, 4.049], [7.097, 5.429, 9.328], [3.809, 2.435, 8.815], [3.088, 0.807, 0.513], [0.752, 3.358, 7.951], [6.208, 2.156, 9.541]]}}, "structure_relaxed_by_dft": {"cubic_cell_side_angstrom": 10.494, "positions_angstrom": {"Al": [[1.985, 9.254, 7.367], [3.126, 8.802, 3.651], [4.858, 7.632, 6.107], [8.3, 5.971, 8.117]], "Hf": [[8.72, 9.026, 0.619], [4.607, 0.513, 6.12], [6.188, 9.112, 3.9], [9.659, 0.341, 8.607], [10.397, 3.541, 9.77], [1.136, 0.528, 1.069], [2.439, 5.194, 1.017], [9.088, 8.765, 5.75], [7.519, 1.776, 0.611], [5.315, 4.661, 2.148], [6.462, 2.534, 4.142], [5.472, 4.047, 9.412], [2.099, 1.806, 7.986], [4.65, 0.688, 9.615], [9.88, 3.545, 2.976], [7.881, 5.766, 4.812], [2.485, 3.938, 4.4], [0.63, 7.457, 9.997], [8.057, 5.519, 0.644], [10.428, 6.979, 2.811], [7.218, 1.828, 7.698], [9.114, 0.2, 3.205], [5.555, 8.16, 0.907], [6.837, 8.936, 8.307], [10.012, 3.562, 6.244], [1.559, 0.899, 4.46], [1.516, 6.812, 5.668], [3.664, 7.178, 8.955], [4.877, 4.671, 6.394], [4.135, 0.938, 2.307]], "O": [[7.832, 10.164, 4.594], [9.141, 1.931, 7.034], [7.573, 7.732, 4.565], [2.956, 9.967, 5.174], [3.464, 4.975, 2.841], [0.845, 0.195, 7.474], [8.745, 2.27, 9.428], [9.231, 3.767, 1.011], [4.479, 9.215, 2.36], [6.422, 1.599, 5.902], [6.467, 4.575, 3.855], [8.858, 5.521, 2.868], [1.361, 3.608, 0.561], [0.958, 4.916, 5.763], [6.032, 6.151, 5.858], [3.271, 5.522, 5.519], [4.07, 6.863, 0.428], [8.318, 10.053, 7.22], [9.191, 0.495, 1.058], [5.233, 2.677, 2.56], [9.91, 6.91, 4.862], [9.703, 8.866, 9.235], [2.078, 8.487, 9.012], [9.588, 8.822, 2.689], [1.356, 6.869, 1.336], [0.943, 4.817, 3.004], [7.104, 9.152, 2.017], [2.564, 1.95, 6.037], [4.186, 4.265, 0.44], [8.133, 7.554, 7.347], [7.693, 10.458, 9.685], [4.261, 5.244, 8.256], [0.607, 9.244, 0.657], [0.547, 8.29, 6.672], [2.767, 2.177, 3.303], [5.654, 9.267, 6.0], [3.081, 7.772, 6.786], [4.543, 3.198, 5.099], [2.243, 10.249, 2.794], [7.883, 1.894, 2.738], [6.744, 3.845, 0.78], [0.583, 2.776, 4.678], [7.214, 7.941, 10.118], [0.7, 1.426, 9.717], [4.538, 7.848, 4.339], [5.794, 0.317, 7.9], [3.323, 0.035, 7.809], [1.978, 5.963, 9.539], [5.69, 0.762, 0.934], [4.871, 9.124, 9.769], [5.361, 7.602, 7.87], [6.277, 3.61, 7.471], [9.411, 7.074, 0.885], [6.428, 6.34, 1.62], [8.644, 3.576, 4.614], [1.759, 7.635, 3.857], [0.223, 1.506, 2.689], [8.646, 5.044, 6.661], [9.617, 5.527, 9.331], [10.364, 10.283, 4.792], [5.254, 0.555, 4.028], [7.069, 5.403, 9.285], [3.831, 2.439, 8.752], [3.081, 0.812, 0.495], [0.755, 3.363, 7.926], [6.204, 2.143, 9.514]]}}, "run_times": ["melt and quench on the learned potential PET-MAD-S 1.6, 4 runs (100 atoms): 3,828 to 9,677 s each on 4 vCPUs (AMD EPYC, Intel Xeon).", "r²SCAN+rVV10 relaxation in VASP, 6 runs (100 atoms): 263 to 546 s each on 16 vCPUs (AMD EPYC, Intel Xeon).", "r²SCAN response to a field in VASP, 4 runs (100 atoms): 791 to 1,707 s each on 16 vCPUs (AMD EPYC, Intel Xeon).", "r²SCAN+rVV10 force constants in VASP, 4 runs (100 atoms): 533 to 1,133 s each on 16 vCPUs (AMD EPYC, Intel Xeon).", "r²SCAN+rVV10 elastic constants in VASP, 6 runs (100 atoms): 914 to 2,275 s each on 16 vCPUs (AMD EPYC, Intel Xeon).", "HSE06 levels in VASP, 4 runs (100 atoms): 156 to 182 s each on 16 vCPUs (Intel Xeon).", "r²SCAN optical spectrum in VASP, 4 runs (100 atoms): 500 to 559 s each on 16 vCPUs (AMD EPYC, Intel Xeon).", "melt and quench on the learned potential PET-MAD-S 1.6 (with VASP's single points, to correct its pressure), 2 runs (100 atoms): 6,383 to 8,681 s each on 4 vCPUs (AMD EPYC)."]}